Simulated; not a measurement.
{"formula": "KCdRhF6", "space_group": "Imma", "property": "orbital make-up of the electronic states", "method": {"name": "r²SCAN, with Löwdin's projections of the states", "program": "our DFT code", "known_error": "In our tests on 61 crystals, our DFT code and VASP agreed within 0.05 eV on a centre and 1 point on a share nine times in ten, but another choice of orbitals often changes a share by 10 to 60% of itself, and typically moves a centre by 0.1 eV, or by 0.3 for an early metal's d and 0.7 for a metal's p."}, "notes": ["Our DFT code projects the states on free atoms' orbitals, made orthogonal by Löwdin's method, and our own script averages over energy, so counts and shares are approximate.", "A shell's centre is the mean energy of the middle 80% of its filled states, over all its element's atoms, and its marks are the means around their 10% and 90% points. Its count includes its share of the bonds, so a formally empty shell has one too.", "What a shell has below the lowest energy that is counted, as in the 2s bands of N, O and F, is left out, so its count can be short.", "In our tests against measurement (in arXiv:1505.05245 and arXiv:2007.11150), r²SCAN put the d states of Zn and Cd 1.6 to 3.2 eV too high.", "Energies are from the valence-band top, and states are counted down to −12 eV, or −17 for K 3p and Cd 4d. A shell may have gaps between its marks, so its centre is a mean and needn't be a level. Weight in a distant band can pull a mark far out, and the centre too.", "The shares of the highest filled and the lowest empty state are means over any states that are degenerate with them. Those within 0.3 eV can differ, since a flatter band nearby can outweigh that state.", "The rest of the states lies in shells that aren't named, such as most elements' outer s, or in no orbital, as between the atoms. Most metals' empty p shells aren't projected on, so their neighbours' counts and shares take in part of that weight.", "The remaining notes are on the crystal's structure and ground state.", "In our tests on compounds of Rh, Ir, Pd, Pt or Au with oxygen or a halogen, the gap in r²SCAN was typically 30 to 50% narrower than HSE06's, which may itself be too wide."], "values": {"filled_shells": {"K 3p": {"electrons_per_atom": 6.0, "centre_eV": -12.74, "lower_mark_eV": -12.8, "upper_mark_eV": -12.7}, "Cd 4d": {"electrons_per_atom": 9.9, "centre_eV": -6.69, "lower_mark_eV": -7.4, "upper_mark_eV": -4.0}, "Rh 4d": {"electrons_per_atom": 7.0, "centre_eV": -1.96, "lower_mark_eV": -6.3, "upper_mark_eV": -0.1}, "F 2p": {"electrons_per_atom": 5.7, "centre_eV": -4.17, "lower_mark_eV": -6.4, "upper_mark_eV": -2.4}}, "shares_within_0.3_eV_of_the_valence_band_top_percent": {"Rh 4d": 72, "F 2p": 26, "the rest": 2}, "shares_within_0.3_eV_of_the_conduction_band_bottom_percent": {"Rh 4d": 72, "F 2p": 20, "the rest": 8}, "shares_of_the_highest_filled_state_percent": {"Rh 4d": 72, "F 2p": 26, "the rest": 2}, "shares_of_the_lowest_empty_state_percent": {"Rh 4d": 73, "F 2p": 18, "the rest": 9}}, "structure": {"cell": {"a": 7.461, "b": 7.525, "c": 10.837}, "sites": [["K", "4e", 0, 0.25, 0.602], ["Cd", "4c", 0.25, 0.25, 0.25], ["Rh", "4a", 0, 0, 0], ["F", "4e", 0, 0.25, 0.3531], ["F", "4e", 0, 0.25, 0.9429], ["F", "16j", 0.1933, 0.023, 0.1233]], "relaxed_in": "r²SCAN", "starting_structure": "a calculated one from the Alexandria database"}, "ground_state": {"method": "r²SCAN", "program": "our DFT code", "energy_above_hull_meV_per_atom": 60, "magnetic_order": "none"}, "notes_on_the_results": {"notes": ["The highest energy at which K 3p holds most of the states is −12.67 eV, and the next band begins 4.80 eV above that."]}, "run_times": {"this_property": ["Our DFT code, r²SCAN single point with density of states (18 atoms, 5×5×5 k-mesh, 10×10×10 k-mesh for the density of states): 48 s on 16 vCPUs (Intel Xeon)."]}}